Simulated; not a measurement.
{"formula": "Na2Ni(SO4)2·4H2O", "space_group": "P2_1/c", "property": "dielectric response", "method": {"name": "r²SCAN+U (U = 2.4 eV on Ni) finite displacements for the vibrations and the Born charges, by forces and Berry phases, and HSE06 perturbation theory for the electronic permittivity, at 0 K, in its magnetic order", "program": "dft", "known_error": "In our tests of this method on magnetic insulators in which HSE06 gave a value, most of them with a U, the electronic permittivity was typically 5% from the measured one (12 crystals, whose mean errors reached 10%), and the static one typically 7% (15, many measured at room temperature, whose mean errors reached 21%), but no tested crystal was molecular or hydrogen-bonded."}, "notes": ["Perturbation theory here doesn't take r²SCAN with spin, so the electronic permittivity is HSE06's, on the same structure.", "Harmonic stretches of bonds to H lie several per cent above the real ones.", "Any group that turns in the real crystal, and would add to the static permittivity, is held here in one orientation.", "The indices and the reflectance, at normal incidence, hold well below the gap and above the vibrations, and the polarisability is by Clausius and Mossotti's relation. A single permittivity is a mean over directions, and the single index and the reflectance follow from the mean electronic permittivity. The principal indices are listed lowest first, and the birefringence is their spread.", "Tensors have x along a and y in the plane of a and b, and a Born tensor is that of the atom at its site's listed position, with a row for each direction of the field. An element's sites are numbered in the structure's order.", "The listed frequencies are harmonic, at Γ and transverse, with each degenerate set given once. Stability away from Γ wasn't calculated.", "The remaining notes are on the crystal's structure and ground state.", "In our tests on oxides of divalent Mn or Ni, the gap in r²SCAN with a U was mostly too narrow, by up to 1.8 eV.", "r²SCAN+U can choose the wrong magnetic order, or give one to a crystal that really has none."], "caution": "The crystal's structure or ground state is in some doubt; see the notes after the results.", "values": {"static_permittivity": 5.46, "electronic_permittivity": 2.3, "ionic_permittivity": 3.16, "refractive_index": 1.52, "principal_refractive_indices": [1.514, 1.516, 1.519], "birefringence": 0.005, "reflectance_below_the_gap": 0.042, "electronic_polarisability_Å3_per_formula_unit": 17.5, "static_permittivity_tensor": [[5.51, 0, -0.42], [0, 5.46, 0], [-0.42, 0, 5.41]], "electronic_permittivity_tensor": [[2.31, 0, 0], [0, 2.3, 0], [0, 0, 2.29]], "born_charges_e": [{"site": "Na", "mean": 1.13, "tensor": [[1.12, -0.03, 0], [0.03, 1.15, 0.05], [-0.02, -0.02, 1.13]]}, {"site": "Ni", "mean": 2.04, "tensor": [[2.11, -0.03, 0.02], [0.24, 2.03, 0.16], [0.17, 0.15, 1.99]]}, {"site": "H1", "mean": 0.59, "tensor": [[0.56, -0.11, -0.38], [-0.04, 0.47, 0.11], [-0.24, 0.16, 0.74]]}, {"site": "H2", "mean": 0.61, "tensor": [[0.57, 0.54, 0.1], [0.34, 0.93, 0.07], [0.07, 0.05, 0.34]]}, {"site": "H3", "mean": 0.64, "tensor": [[0.49, 0.39, -0.14], [0.34, 0.88, -0.24], [-0.27, -0.48, 0.54]]}, {"site": "H4", "mean": 0.56, "tensor": [[0.58, -0.01, 0.29], [0.04, 0.36, 0.1], [0.39, 0.04, 0.75]]}, {"site": "S", "mean": 3.4, "tensor": [[3.4, -0.27, 0.19], [0.4, 3.28, -0.4], [-0.21, -0.19, 3.51]]}, {"site": "O1", "mean": -1.11, "tensor": [[-0.98, -0.11, 0.21], [0.03, -1.27, -0.09], [0.28, -0.22, -1.07]]}, {"site": "O2", "mean": -1.02, "tensor": [[-0.91, -0.18, -0.04], [-0.13, -1.0, -0.13], [-0.15, -0.01, -1.15]]}, {"site": "O3", "mean": -1.34, "tensor": [[-1.29, -0.41, -0.28], [-0.53, -1.56, -0.33], [-0.21, -0.29, -1.19]]}, {"site": "O4", "mean": -1.43, "tensor": [[-1.13, -0.47, -0.31], [-0.3, -1.92, -0.67], [-0.21, -0.66, -1.25]]}, {"site": "O5", "mean": -1.52, "tensor": [[-1.19, -0.04, 0.21], [-0.14, -1.1, 0.23], [0.27, 0.12, -2.28]]}, {"site": "O6", "mean": -1.53, "tensor": [[-2.29, -0.1, 0.15], [0.03, -1.23, -0.07], [0.22, -0.04, -1.07]]}], "infrared_active_frequencies_cm-1": [69, 82, 97, 107, 118, 124, 126, 128, 145, 149, 153, 161, 164, 178, 182, 186, 196, 215, 220, 226, 230, 246, 246, 259, 260, 273, 279, 290, 297, 372, 374, 413, 422, 439, 442, 471, 479, 515, 528, 595, 599, 605, 609, 623, 623, 646, 685, 738, 769, 774, 820, 902, 906, 968, 969, 981, 984, 1062, 1062, 1096, 1108, 1165, 1168, 1634, 1638, 1682, 1685, 3320, 3326, 3330, 3352, 3489, 3491, 3523, 3539], "permittivity_that_each_adds": [0.06, 0.0, 0.03, 0.03, 0.03, 0.36, 0.01, 0.06, 0.06, 0.07, 0.28, 0.1, 0.09, 0.15, 0.14, 0.18, 0.26, 0.03, 0.03, 0.0, 0.07, 0.02, 0.11, 0.04, 0.02, 0.04, 0.01, 0.04, 0.02, 0.01, 0.01, 0.0, 0.02, 0.0, 0.0, 0.01, 0.01, 0.04, 0.01, 0.03, 0.01, 0.01, 0.0, 0.02, 0.0, 0.04, 0.01, 0.02, 0.08, 0.02, 0.06, 0.03, 0.0, 0.0, 0.01, 0.01, 0.0, 0.0, 0.08, 0.07, 0.03, 0.04, 0.03, 0.0, 0.0, 0.0, 0.01, 0.01, 0.01, 0.01, 0.0, 0.01, 0.0, 0.01, 0.0], "other_optical_frequencies_cm-1": [81, 84, 87, 90, 102, 115, 125, 130, 134, 144, 148, 157, 171, 180, 196, 196, 205, 211, 217, 230, 234, 245, 268, 277, 287, 291, 317, 321, 385, 389, 440, 443, 464, 476, 519, 526, 590, 601, 606, 607, 616, 625, 654, 698, 731, 738, 758, 805, 911, 917, 957, 964, 978, 986, 1054, 1070, 1107, 1165, 1197, 1203, 1640, 1644, 1677, 1679, 3321, 3332, 3336, 3343, 3491, 3495, 3524, 3546], "highest_polar_longitudinal_frequency_cm-1": 3552}, "measured": ["Measured: refractive index 1.513 (at 589 nm, least principal value).", "Measured: refractive index 1.52 (at 589 nm, middle principal value).", "Measured: refractive index 1.52 (at 589 nm, greatest principal value)."], "structure": {"cell": {"a": 5.468, "b": 8.162, "c": 11.006, "beta": 99.78}, "sites": [["Na", "4e", 0.1215, 0.0726, 0.3637], ["Ni", "2a", 0, 0, 0], ["H", "4e", 0.2361, 0.7249, 0.0122], ["H", "4e", 0.2208, 0.6364, 0.3432], ["H", "4e", 0.2308, 0.0551, 0.8202], ["H", "4e", 0.3233, 0.6925, 0.637], ["S", "4e", 0.3771, 0.2146, 0.6365], ["O", "4e", 0.1211, 0.5354, 0.336], ["O", "4e", 0.1736, 0.7126, 0.5764], ["O", "4e", 0.2113, 0.0846, 0.5796], ["O", "4e", 0.3207, 0.1272, 0.0718], ["O", "4e", 0.3571, 0.2314, 0.7696], ["O", "4e", 0.3589, 0.6737, 0.87]], "relaxed_in": "r²SCAN+U (U = 2.4 eV on Ni)", "starting_structure": "a measured one from the Crystallography Open Database"}, "ground_state": {"method": "r²SCAN+U", "program": "dft", "energy_above_hull_meV_per_atom": 0, "magnetic_order": "ferromagnetic", "kind_of_order_is_decided_in_this_method": false}, "notes_on_the_results": {"notes": ["Of the 3.16 that the ions add to the mean permittivity, 0.36 comes from the vibration at 124 cm⁻¹ (kinetic energy 66% O, 19% Na and 10% Ni), 0.28 from that at 153 cm⁻¹ (50% O and 32% Ni) and 0.26 from that at 196 cm⁻¹ (61% Na and 24% O). The polar vibrations' mean frequency, weighted by what each adds and taken over inverse squares, is 187 cm⁻¹. That leaves out those under 107 cm⁻¹, which together add only 0.09.", "The lowest optical vibration's kinetic energy is 61% O and 20% Ni, and the highest one's 93% H.", "The structure's symmetry forbids piezoelectricity.", "For comparison, the crystal was relaxed again and calculated wholly in PBEsol, with a U of 6.2 eV on Ni. Its volume there is 0.6% larger. Its gap on the k-mesh is then 4.48 eV. That gives a mean electronic permittivity of 2.46 and a static one of 5.85, with the lowest vibration at 67 cm⁻¹. That relaxation, and any run in PBEsol with phonons or Berry phases, count in this record's times, but not in its values.", "The remaining notes are on the crystal's structure and ground state.", "The magnetic order is undecided, since the lowest states are too close to rank with confidence."]}, "run_times": {"this_property": ["r²SCAN+U finite-difference Γ-point phonons with their ground state (50 atoms, 24 k-points, spin-polarised): 91 min on 16 vCPUs (Intel Xeon).", "r²SCAN+U single point with Berry-phase polarisation, 76 runs (50 atoms, 30 k-points, spin-polarised): 18 s to 1.9 min each on 16 vCPUs, summing to 57 min.", "HSE06 single point (50 atoms, 6 k-points, spin-polarised): 46 s on 16 vCPUs (Intel Xeon).", "HSE06 DFPT permittivity and Born charges with their ground state (50 atoms, 6 k-points, further k-points of its own for the field's response, spin-polarised): 17 min on 32 vCPUs (Intel Xeon).", "PBEsol+U single point, 2 runs (50 atoms, spin-polarised): 24 s (90 k-points) and 30 s (24 k-points) on 16 vCPUs (Intel Xeon).", "PBEsol+U relaxation (50 atoms, 24 k-points, spin-polarised, 8 steps): 33 s on 16 vCPUs (Intel Xeon).", "PBEsol+U single point with band energies, 3 runs (50 atoms, 90 k-points, spin-polarised): from 31 s (bands at 11 k-points) to 70 s (bands at 37 k-points) on 16 vCPUs (Intel Xeon), summing to 2.7 min.", "PBEsol+U DFPT Γ-point phonons, permittivity and Born charges with their ground state (50 atoms, 24 k-points, further k-points of its own for the field's response, spin-polarised): 5.6 min on 16 vCPUs (Intel Xeon).", "Together these used 51 vCPU-hours."]}}